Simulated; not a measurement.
{"formula": "Na5AuO2Se", "space_group": "P4/mmm", "property": "refractive index and optical absorption", "method": {"name": "r²SCAN by independent particles, moved to HSE06's gap, without excitons, local fields, phonons or spin–orbit coupling", "program": "dft", "known_error": "In our tests on 54 crystals with direct gaps over 1.2 eV, it missed the refractive index measured below the gap by 3% on average, while Abbe numbers were about a quarter too high, and absorption near the edge was often only half the measured."}, "notes": ["If p, d or f levels of Au form a band edge, spin–orbit coupling mixes them, which can brighten a weak or forbidden transition, though not one that parity forbids, and can shrink the spread between polarisations.", "The onsets share the error of HSE06's gap. In our tests on 150 semiconductors to which it gave 1 to 4 eV, HSE06 missed the measured gap by 0.3 eV on average, and was up to about 1 eV too narrow in ionic ones.", "The remaining notes are on the crystal's structure and ground state.", "In our tests on compounds of Rh, Ir, Pd, Pt or Au with oxygen or a halogen, the gap in r²SCAN was typically 30 to 50% narrower than HSE06's, which may itself be too wide.", "With spin–orbit coupling a gap in r²SCAN is usually too narrow, so it needn't be nearer the real one than the gap without."], "caution": "Some of these results are doubtful; see the notes after them.", "values": {"refractive_index_at_long_wavelengths": 1.85, "electronic_permittivity": 3.41, "refractive_index_at_589_nm": 1.92, "refractive_index_at_589_nm_by_polarisation": {"across c": 1.88, "along c": 2.0}, "birefringence_at_long_wavelengths": 0.107, "birefringence_at_589_nm": 0.122, "abbe_number": 16, "onset_of_direct_absorption_at_1_per_μm_eV": 3.39, "onset_above_band_gap_eV": 0.56, "onset_of_direct_absorption_at_10_per_μm_eV": 3.9, "direct_absorption_at_589_nm_per_μm": 0, "efficiency_of_an_ideal_solar_cell_0.5_μm_thick_by_direct_absorption_percent": 1.7}, "structure": {"cell": {"a": 4.587, "c": 8.522}, "sites": [["Na", "1a", 0, 0, 0], ["Na", "4i", 0, 0.5, 0.238], ["Au", "1b", 0, 0, 0.5], ["O", "2g", 0, 0, 0.2653], ["Se", "1c", 0.5, 0.5, 0]], "relaxed_in": "r²SCAN", "starting_structure": "a calculated one, made by putting other elements into a structure from the Materials Project or the Crystallography Open Database and relaxing it with the learned potential PET-OMat"}, "ground_state": {"method": "r²SCAN", "program": "dft", "energy_above_hull_meV_per_atom": 0, "magnetic_order": "none"}, "notes_on_the_results": {"notes": ["Every transition is moved up by 0.81 eV, which makes the least direct gap 3.04 eV, as in HSE06. The band gap in HSE06 is 2.82 eV, and without phonons nothing is absorbed between the two.", "The transition across r²SCAN's least direct gap, at X, is forbidden or nearly so: its Kane energy 2|p|²/m is under 0.01 eV. The first transition at that point whose mean Kane energy is 1 eV or more lies 2.06 eV higher.", "Direct absorption that is under 1 per μm, but can still matter in a thick piece, begins at the least direct gap of 3.04 eV.", "Some polarisation reaches 1 per μm at 3.30 eV, and at 3.53 eV all of them do, a spread of 0.22 eV. By axis, it is first reached at 3.53 eV across c and 3.30 eV along c.", "Up to 10 eV, the mean ε₂, smoothed by 0.1 eV, has 5 peaks, of which the lowest in energy and the most prominent are 2.3 at 4.8 eV, 4.6 at 6.5 eV, 4.4 at 7.0 eV and 3.7 at 9.4 eV.", "Sunlight (AM1.5G) offers 2.9 mA/cm² above the band gap of 2.82 eV, of which a film 500 nm thick on a mirror, with no reflection at its front, absorbs 0.7 by direct transitions. With only the radiative loss of a perfect absorber with that gap, a film's efficiency would be 1.7%.", "Spin–orbit coupling, which is left out, narrows the least direct gap by 0.11 eV, and may move the onsets by as much."]}, "run_times": {"this_property": ["HSE06 single point with band energies (9 atoms, 75 k-points, bands at 5 k-points): 14 s on 16 vCPUs (AMD EPYC).", "r²SCAN single point with independent-particle optics (9 atoms, 100 k-points, 50-point k-mesh for the optics, 82 bands, k·p interpolation between the k-points): 33 s on 4 vCPUs (AMD EPYC).", "r²SCAN single point with independent-particle optics (9 atoms, 100 k-points, 1 k-point for the optics, 15 empty bands): 8 s on 4 vCPUs (AMD EPYC).", "Together these used 6.5 vCPU-minutes."]}}